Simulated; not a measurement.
{"guest": "As", "face": "Ni(111)", "about": "As in place of Ni, from the face inwards. That bears on whether it gathers at the face of a growing film of Ni, or is buried in it.", "method": "Plane-wave PAW DFT in VASP 6.6.1, with its usual datasets at 450 eV. rev-vdW-DF2 made the structures, from the proposals of the learned potential PET-MAD. RPBE, BEEF-vdW and r²SCAN+rVV10 are single points on those, with all lengths scaled to each one's own lattice. The face is an ideal one, in a small cell with no other defect, and energies are electronic unless they say otherwise. The slab is Ni54, 10.1 Å thick with its lowest 18 atoms held, in a cell of 0.48 nm² by 23.6 Å. Its k-mesh is 3×3 for structures and 5×5 for energies, which are extrapolated from a Gaussian smearing of 0.2 eV, and have a dipole correction. The slab is a ferromagnet in every run, and rev-vdW-DF2's nonlocal term has its form for spin. Against rev-vdW-DF2's, lengths are +1.8% in RPBE, +1.2% in BEEF-vdW, -0.6% in r²SCAN+rVV10. The guest is counted from AsH3 less 3/2 H2, in the gas, and the atom that it replaces from ferromagnetic solid Ni.", "search": "One Ni atom was replaced in each of 3 of its planes. At each site, PET-MAD relaxed 32 starts up to 1.5 Å off the site, and DFT the lowest one or two that stayed within 2.4 Å of it and left the other atoms on theirs. Any structure in which whole planes of the film had slid was set aside, even if lower, since these values are for the unfaulted film. The guest may be lower between the atoms, on top of the face, or where a neighbour has filled the site, none of which is sought here, and nor is any barrier.", "known_errors": ["Our check against measurements, mostly quoted ones, had only lone atoms in pure metals, with no halogen and only two on a lattice site. It added the interstitials' zero-point energies. For the deepest H's energy against the enthalpy of solution in the bulk, in 14 cases (H), rev-vdW-DF2 was off by a mean 0.11 eV (24% of their mean size), and by 21% in the changes between them, which met our mark. The first figure is 42% in RPBE, 52% in BEEF-vdW and 23% in r²SCAN+rVV10. For the face's state against the deepest, beside the enthalpy of segregation, in 15 cases (C, S, Si and H), rev-vdW-DF2 was off by a mean 0.29 eV (23% of their mean size), and by 56% in the changes between them, which missed our mark. The first figure is 25% in RPBE, 25% in BEEF-vdW and 30% in r²SCAN+rVV10. Those on a lattice site were off by 0.70 eV (50%) and 0.75 eV (79%), against measurements that we had marked beforehand as weak.", "In random samples, the differences between a case's states and tops moved by a mean 0.01 eV (1% of their mean size) and at most 0.10 eV, in 174 cases, with two more k-points each way in rev-vdW-DF2. Lone atoms' formation energies then moved by a mean 0.01 eV (1% of their mean size) and at most 0.14 eV, in 171 cases. The Bader charges' grid wasn't tested.", "Our DFT code, a second code with its own datasets, differed on the energies between states and tops by a mean 0.02 eV (1% of their mean size) and at most 0.14 eV, in 122 cases, and in r²SCAN+rVV10 by a mean 0.02 eV (1% of their mean size) and at most 0.15 eV, in 122 cases. It didn't repeat the formation energies.", "On lattice sites, a larger slab moved those differences in rev-vdW-DF2 by a mean 0.11 eV (13% of their mean size) and at most 0.53 eV, in 18 cases, and the formation energies by a mean 0.09 eV (5% of their mean size) and at most 0.59 eV, in 20 cases.", "Between the atoms, a larger slab moved those differences in rev-vdW-DF2 by a mean 0.08 eV (4% of their mean size) and at most 0.37 eV, in 9 cases, and the formation energies by a mean 0.05 eV (4% of their mean size) and at most 0.20 eV, in 9 cases.", "With three times the starts, on the same potential, 1 of 119 states and 1 of 15 tops were new or over 0.05 eV lower."], "sites": [{"site_under_the_outermost_atoms_Å": 0.0, "the_guest_lies": "in the site", "formation_energy_eV": {"rev-vdW-DF2": -2.46, "RPBE": -1.86, "BEEF-vdW": -2.19, "r²SCAN+rVV10": -2.27, "range": "0.60 eV, 27% of their mean size", "signs": "agree"}, "energy_over_that_at_4.0_Å_eV": {"rev-vdW-DF2": -1.19, "RPBE": -1.11, "BEEF-vdW": -1.08, "r²SCAN+rVV10": -1.19, "range": "0.11 eV, 10% of their mean size", "signs": "agree"}, "in_rev-vdW-DF2": {"move_off_the_site_Å": 0.12, "height_over_the_clean_face's_outermost_atoms_Å": 0.12, "nearest_neighbours_Å": {"Ni": [2.49, 2.49, 2.49, 2.49, 2.49, 2.49, 2.55, 2.55, 2.55]}, "bader_charge_e": -0.14, "largest_move_of_a_film_atom_Å": 0.02, "change_of_the_cell's_moment_μB": -2.1, "it_and_its_neighbours_Å": "As 0.00 0.00 0.12; Ni 1.25 -2.15 0.01; Ni -1.25 -2.15 0.01; Ni 2.49 0.00 0.01; Ni -1.24 2.16 0.01; Ni -2.49 0.00 0.01; Ni 1.24 2.16 0.01; Ni 0.00 -1.42 -1.99; Ni -1.23 0.71 -1.99; Ni 1.23 0.71 -1.99"}}, {"site_under_the_outermost_atoms_Å": 2.0, "the_guest_lies": "in the site", "formation_energy_eV": {"rev-vdW-DF2": -1.24, "RPBE": -0.7, "BEEF-vdW": -1.07, "r²SCAN+rVV10": -0.97, "range": "0.54 eV, 54% of their mean size", "signs": "agree"}, "energy_over_that_at_4.0_Å_eV": {"rev-vdW-DF2": 0.03, "RPBE": 0.04, "BEEF-vdW": 0.04, "r²SCAN+rVV10": 0.11, "range": "0.08 eV, of values near zero", "signs": "too near zero to tell"}, "in_rev-vdW-DF2": {"move_off_the_site_Å": 0.03, "height_over_the_clean_face's_outermost_atoms_Å": -1.96, "nearest_neighbours_Å": {"Ni": [2.47, 2.47, 2.47, 2.48, 2.48, 2.48, 2.48, 2.48, 2.48, 2.51, 2.51, 2.51]}, "bader_charge_e": 0.02, "largest_move_of_a_film_atom_Å": 0.05, "change_of_the_cell's_moment_μB": -2.7, "it_and_its_neighbours_Å": "As 0.00 0.00 -1.96; Ni 1.24 -0.72 0.05; Ni 0.00 1.43 0.05; Ni -1.24 -0.72 0.05; Ni -2.48 0.00 -1.98; Ni 1.24 2.15 -1.98; Ni -1.24 2.15 -1.98; Ni 2.48 0.00 -1.98; Ni 1.24 -2.15 -1.98; Ni -1.24 -2.15 -1.98; Ni -1.24 0.72 -4.02; Ni 1.24 0.72 -4.02; Ni 0.00 -1.44 -4.02"}}, {"site_under_the_outermost_atoms_Å": 4.0, "the_guest_lies": "in the site", "formation_energy_eV": {"rev-vdW-DF2": -1.27, "RPBE": -0.74, "BEEF-vdW": -1.12, "r²SCAN+rVV10": -1.08, "range": "0.53 eV, 50% of their mean size", "signs": "agree"}, "in_rev-vdW-DF2": {"move_off_the_site_Å": 0.03, "height_over_the_clean_face's_outermost_atoms_Å": -3.98, "nearest_neighbours_Å": {"Ni": [2.48, 2.48, 2.48, 2.48, 2.49, 2.49, 2.5, 2.5, 2.5, 2.5, 2.5, 2.5]}, "bader_charge_e": -0.03, "largest_move_of_a_film_atom_Å": 0.06, "change_of_the_cell's_moment_μB": -2.4, "it_and_its_neighbours_Å": "As 0.00 0.00 -3.98; Ni 1.24 -2.15 -3.98; Ni 2.48 0.00 -3.99; Ni -1.24 -2.15 -3.99; Ni -2.48 0.00 -3.99; Ni -1.24 2.15 -3.99; Ni 1.24 2.15 -3.99; Ni -1.25 -0.72 -1.94; Ni 0.00 1.44 -1.94; Ni 1.25 -0.72 -1.94; Ni 0.00 -1.44 -6.03; Ni -1.24 0.72 -6.03; Ni 1.25 0.72 -6.03"}}], "run_times": ["rev-vdW-DF2 single points on a crystal at several volumes in VASP (1 atoms): 356 s on 16 vCPUs (AMD EPYC).", "RPBE single points on a crystal at several volumes in VASP (1 atoms): 41 s on 16 vCPUs (AMD EPYC).", "BEEF-vdW single points on a crystal at several volumes in VASP (1 atoms): 380 s on 16 vCPUs (AMD EPYC).", "r²SCAN+rVV10 single points on a crystal at several volumes in VASP (1 atoms): 106 s on 16 vCPUs (AMD EPYC).", "a search with the learned potential PET-MAD, 4 runs (54 atoms): 44 to 63 s each on 16 vCPUs (AMD EPYC).", "rev-vdW-DF2 relaxation of a slab in VASP, with the learned potential PET-MAD choosing the steps, 5 runs (54 atoms): 1,808 to 3,678 s each on 16 vCPUs (AMD EPYC, Intel Xeon).", "rev-vdW-DF2 single point on a slab in VASP, with Bader's charges by critic2, 4 runs (54 atoms): 1,547 to 4,289 s each on 16 vCPUs (AMD EPYC).", "RPBE, BEEF-vdW and r²SCAN+rVV10 single points on a slab in VASP, 4 runs (54 atoms): 6,247 to 15,345 s each on 16 vCPUs (AMD EPYC, Intel Xeon).", "rev-vdW-DF2 relaxation of a molecule, and its single points in four functionals, in VASP, 2 runs (2 to 4 atoms): 132 to 254 s each on 16 vCPUs (AMD EPYC)."]}